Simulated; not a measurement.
{"formula": "BaAg10Zn2", "space_group": "Fmmm", "property": "relaxed structure and formation energy", "method": {"name": "r²SCAN", "program": "dft", "known_error": "On alloys and other crystals with few anions or none in our tests, it missed measured formation enthalpies by 0.05 eV per atom and volumes by 1.5% on average. Its competing phases and elements may have used any of our builds. Put on one zero, their energies agreed within 0.13 meV per atom in nine of ten, but about one magnetic run in fifty ended in another state."}, "notes": ["A learned potential took the relaxation's first steps, and DFT finished it. No distortion of lower symmetry was looked for, except any that an order of spins or orbitals brings, so the crystal may be unstable against one.", "The hull is built from a list of measured and predicted phases of these elements, in the same method. Most of those were relaxed by a learned potential and then loosely by DFT, which in a few left the potential's cell as it was.", "In our tests the cohesive energies of 22 transition metals missed by 0.4 eV per atom on average, and a compound carries its elements' errors in proportion.", "The states at the Fermi level are averaged over about 0.1 eV.", "A label such as Ag1 counts that element's sites, in the structure's order.", "The formation energy is relative to bcc Ba, fcc Ag and hcp Zn.", "Our list of phases has no other structure of this formula, so none was compared."], "structure": {"cell": {"a": 5.399, "b": 13.112, "c": 14.074}, "sites": [["Ba", "4a", 0, 0, 0], ["Ag", "8e", 0.25, 0.25, 0], ["Ag", "16m", 0, 0.1123, 0.3783], ["Ag", "16m", 0, 0.1751, 0.1782], ["Zn", "8d", 0.25, 0, 0.25]], "relaxed_in": "r²SCAN", "before_relaxation": {"source": "a calculated one from the Alexandria database", "space_group": "Fmmm", "cell": {"a": 5.476, "b": 13.303, "c": 14.15}, "sites": [["Ba", "4a", 0, 0, 0], ["Ag", "8e", 0.25, 0.25, 0], ["Ag", "16m", 0, 0.1114, 0.3796], ["Ag", "16m", 0, 0.175, 0.1779], ["Zn", "8d", 0.25, 0, 0.25]]}}, "values": {"formation_energy_eV_per_atom": -0.087, "energy_above_hull_meV_per_atom": 18, "cohesive_energy_eV_per_atom": 2.68, "band_gap_eV": 0.0, "states_at_fermi_level_per_eV_per_atom": 0.31, "unenhanced_sommerfeld_coefficient_mJ_per_K2_per_mol_of_atoms": 0.73, "density_g_per_cm3": 8.98, "volume_Å3_per_atom": 19.16, "magnetic_order": "none", "dimensions_of_bonding": 3, "is_polar": false, "nearest_neighbours_Å": {"Ag–Zn": 2.69, "Ag–Ag": 2.7, "Ba–Ag": 3.4}, "neighbours": {"Ba": "16 Ag (4 at 3.40, 8 at 3.52 and 4 at 3.55 Å) and 4 Zn at 3.77 Å", "Ag1": "10 Ag (2 at 2.70, 4 at 2.83 and 4 at 3.01 Å) and 2 Ba at 3.55 Å [icosahedron]", "Ag2": "2 Zn at 2.69 Å, 8 Ag (7 at 2.83 to 2.94 and 1 at 3.43 Å) and 2 Ba at 3.52 Å [distorted icosahedron]", "Ag3": "11 Ag at 2.82 to 3.37 Å, 2 Zn at 2.85 Å and 1 Ba at 3.40 Å", "Zn": "8 Ag (4 at 2.69 and 4 at 2.85 Å), 2 Zn at 2.70 Å and 2 Ba at 3.77 Å [icosahedron]"}, "lowest_mixture_of_other_formulas": [{"formula": "BaAg13", "space_group": "Fm-3c", "share_of_atoms": 0.733, "formation_energy_eV_per_atom": -0.075, "structure_is_by_analogy": true}, {"formula": "BaAg4Zn9", "space_group": "I4/mcm", "share_of_atoms": 0.209, "formation_energy_eV_per_atom": -0.174, "structure_is_from": "Alexandria"}, {"formula": "BaAg3Zn2", "space_group": "Cmcm", "share_of_atoms": 0.058, "formation_energy_eV_per_atom": -0.225, "structure_is_from": "OQMD"}], "energy_above_that_mixture_meV_per_atom": 18}, "notes_on_the_results": {"notes": ["The relaxed crystal is itself among the listed phases, one from Alexandria.", "No lower state came from starting with parallel spins."]}, "run_times": {"relaxation_and_ground_state": ["The learned potential PET-MAD, first guess at the structure, which DFT may not use (13 atoms): 10 s on 4 vCPUs (AMD EPYC).", "r²SCAN single point, 4 runs (13 atoms): from 12 s (160 k-points, light settings) to 50 s (375 k-points) on 4 vCPUs, summing to 99 s.", "r²SCAN single point (13 atoms, 160 k-points, spin-polarised, light settings): 8 s on 16 vCPUs (AMD EPYC 9R45).", "r²SCAN relaxation (13 atoms, 160 k-points, 5 steps): 4 s on one H100 GPU.", "r²SCAN relaxation (13 atoms, 375 k-points, 4 steps): 38 s on 16 vCPUs (Intel Xeon).", "r²SCAN single point with band energies (13 atoms, 192 k-points, bands at 160 k-points): 32 s on 4 vCPUs (AMD EPYC 9R45).", "Together these used 22 vCPU-minutes and 4 s of an H100."]}}